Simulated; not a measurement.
{"subject": "a clean grain boundary", "material": "Os (hcp)", "boundary": "(10-14)[1-210] symmetric tilt boundary", "method": "Plane-wave PAW DFT in our DFT code, at 0 K, without vibrations or spin–orbit coupling. The cell is a periodic bicrystal of 52 atoms, with two equivalent boundaries about 13 Å apart. r²SCAN relaxed its atoms (to 0.01 eV/Å, from a shaken start in place of the program's test for saddles) and its third vector, with the other two held at r²SCAN's bulk lattice. The boundary's energy is the bicrystal's excess over the perfect crystal, on the same k-points in the plane. The work of separation is the energy to part one boundary into two faces in the same repeat, so it has no plastic work and no larger reconstruction. The faces are as the cut leaves them, and may keep part of the boundary. r²SCAN relaxed the faces on a coarser mesh, and their energy is on the bicrystal's. The values in PBEsol and RPBE are single points on r²SCAN's structures, scaled evenly to each method's own bulk volume. The bicrystal's mesh has 128 k-points, a Gaussian smearing of 0.15 eV is extrapolated to none, and the smooth cutoff's middle is 540 eV in r²SCAN, 450 eV in PBEsol and 450 eV in RPBE. The search for lower electronic states was on for these energies.", "search": "Potentials only proposed the structures. 1,102 trials, many with annealing, varied the grains' slide and the boundary's number of atoms, in repeats of up to 2 coincidence cells. Most ran on the learned potential NEP89, and the learned potential PET-MAD ranked the best. The first two searches, which were independent, ended on the same energy. r²SCAN relaxed 3 candidates, and this is the lowest that ended soundly, or the simplest within 0.003 J/m² plus 0.7% of it. The cut is the weakest that the potential found among 31 flat and wavy ones, with the two weakest compared in r²SCAN.", "lab_check": "This sort missed its lab check, of clean boundaries in metals. The median of three of our higher-energy boundaries stood for a polycrystal. The energies were measured hot, and ours are at 0 K. Works of separation are unchecked.", "our_tests": "These are of samples from all our crystals. Of 62 boundaries searched again, about three times as long and from other seeds, 4 fell by 3 to 5% in energy and no other by over 1%. In 30, grains 1.7 times as thick changed the energy by 1.3% on average (at most 6.5%), and the excess volume by 0.03 Å (10% of its mean). Relaxing 13 again, with no symmetry and the program's own tolerances and test for saddles, left 12 within 0.5%, while one grain of the other transformed. On six, VASP's r²SCAN was within 3% of our DFT code's in the work of separation, and in the energy within 4%, or 0.003 J/m² for a twin of 0.02.", "geometry": {"relation": "The upper grain is the lower one turned by 180° about the boundary's normal.", "disorientation_deg": 49, "lower_grain's_directions": {"x": "[1-210]", "y": "[20-2-1]"}, "r²SCAN_lattice_constants_A": [2.738, 2.738, 4.318], "in_series": ["symmetric tilt about [1-210], at 49° (the tilt angle, which is 0° on (0001))", "twins by 180° about the boundary's normal"]}, "boundary_energy_J_m2": {"r²SCAN": 2.233, "PBEsol": 2.314, "RPBE": 2.05}, "work_of_separation_J_m2": {"r²SCAN": 5.38, "PBEsol": 5.72, "RPBE": 4.58}, "agreement": "The methods agree on the sign of the boundary's energy, and span 12% of r²SCAN's value. The methods agree on the sign of the work of separation, and span 21% of r²SCAN's value.", "r²SCAN_plain_faces": {"about": "r²SCAN relaxed the perfect crystal's slab, 14 Å thick or more and in its smallest repeat, at the flat cut on this plane that the potential found weakest. Where the grains' planes differ, it's the mean of their two slabs. The work to those faces is the work of that cleaving less the boundary's energy.", "work_of_cleaving_the_perfect_crystal_J_m2": 7.64, "work_of_separation_to_those_faces_J_m2": 5.41}, "r²SCAN_form": {"about": "A bond joins atoms within 3.28 Å. An atom is disturbed if its nearest shells, of twelve or more atoms, lie, as a root mean square, over a tenth of the shortest bond from their places in either grain. A hole's radius is the distance from its middle to the nearest nucleus. Counts are for one boundary.", "excess_volume_A3_per_A2": 0.27, "repeat_in_coincidence_cells": 1, "repeat's_area_A2": 28.5, "the_boundary's_plane_is": "no mirror or glide plane", "disturbed_atoms_per_nm2": 31.5, "net_bonds_missing_per_nm2": 21.0, "bonds_cut_in_separation_per_nm2": 35.0, "shortest_distances_A": {"bicrystal": {"Os–Os": 2.52}, "bulk": {"Os–Os": 2.68}}, "roomiest_hole's_radius_A": {"bicrystal": 2.11, "bulk": 1.91}}, "r²SCAN_sites": {"about": "The 12 most disturbed of the boundary's unlike sites, and then the bulk's.", "columns": ["element", "height_over_the_boundary_A", "in_each_repeat", "bonds", "shortest_bond_A", "mean_bond_A", "voronoi_volume_A3", "bader_charge_e"], "rows": [["Os", -0.3, 1, 10, 2.61, 2.69, 15.4, 0.02], ["Os", -1.24, 1, 10, 2.54, 2.66, 14.6, -0.05], ["Os", 0.93, 1, 11, 2.52, 2.67, 14.1, 0.02], ["Os", 1.84, 1, 11, 2.6, 2.65, 13.8, -0.06], ["Os", 0.94, 1, 9, 2.54, 2.71, 16.3, 0.02], ["Os", -1.59, 1, 11, 2.52, 2.69, 14.4, 0.02], ["Os", -0.45, 1, 12, 2.73, 2.76, 15.0, -0.06], ["Os", -2.12, 1, 11, 2.68, 2.72, 15.0, 0.0], ["Os", 2.55, 1, 11, 2.69, 2.74, 15.3, -0.01], ["Os", 1.92, 1, 12, 2.62, 2.73, 14.4, 0.0], ["Os", 3.1, 1, 12, 2.58, 2.69, 13.7, 0.03], ["Os", 4.07, 1, 12, 2.59, 2.69, 13.8, 0.01], ["Os", "bulk", null, 12, 2.68, 2.71, 14.0, 0.0]]}, "r²SCAN_other_forms": [{"repeat_in_coincidence_cells": 1, "boundary_energy_J_m2": 2.309, "excess_volume_A3_per_A2": 0.32}, {"repeat_in_coincidence_cells": 1, "boundary_energy_J_m2": 2.404, "excess_volume_A3_per_A2": 0.2}], "r²SCAN_structure": {"about": "The relaxed bicrystal, in Cartesian Å. One boundary lies at z = 13.04, and the other at about 0.", "cell": [[2.738, 0.0, 0.0], [0.0, 10.421, 0.0], [0.0, 0.0, 26.085]], "atoms": ["Os 2.05 8.93 0.93", "Os 0.68 4.44 0.94", "Os 0.68 0.52 1.84", "Os 2.05 6.50 1.92", "Os 2.05 2.77 2.55", "Os 0.68 8.66 3.10", "Os 0.68 4.93 3.62", "Os 2.05 0.44 4.07", "Os 2.05 7.03 4.64", "Os 0.68 2.61 4.89", "Os 0.68 9.23 5.65", "Os 2.05 4.73 5.95", "Os 2.05 1.00 6.60", "Os 0.68 6.87 6.95", "Os 0.68 3.13 7.58", "Os 2.05 9.05 7.94", "Os 2.05 5.27 8.63", "Os 0.68 0.80 8.87", "Os 0.68 7.44 9.55", "Os 2.05 2.96 9.89", "Os 2.05 9.63 10.51", "Os 0.68 5.13 10.93", "Os 0.68 1.37 11.45", "Os 2.05 7.29 11.81", "Os 2.05 3.44 12.59", "Os 0.68 9.30 12.74", "Os 0.68 1.49 13.97", "Os 2.05 5.98 13.98", "Os 2.05 9.90 14.88", "Os 0.68 3.92 14.96", "Os 0.68 7.65 15.59", "Os 2.05 1.76 16.14", "Os 2.05 5.49 16.66", "Os 0.68 9.98 17.11", "Os 0.68 3.39 17.68", "Os 2.05 7.81 17.93", "Os 2.05 1.19 18.70", "Os 0.68 5.69 19.00", "Os 0.68 9.42 19.65", "Os 2.05 3.55 19.99", "Os 2.05 7.29 20.62", "Os 0.68 1.37 20.98", "Os 0.68 5.15 21.67", "Os 2.05 9.62 21.91", "Os 2.05 2.98 22.59", "Os 0.68 7.46 22.94", "Os 0.68 0.80 23.55", "Os 2.05 5.30 23.97", "Os 2.05 9.05 24.49", "Os 0.68 3.13 24.85", "Os 0.68 6.98 25.63", "Os 2.05 1.12 25.79"]}, "run_times": ["search for the boundary's low forms, on the learned potential NEP89 (in LAMMPS) and the learned potential PET-MAD, 2 runs: 304 to 383 s each on 16 vCPUs (AMD EPYC, Intel Xeon).", "r²SCAN relaxation of the bulk, in our DFT code (2 atoms): 34 s on 16 vCPUs (AMD EPYC).", "r²SCAN relaxation of one form of the boundary, with single points of it and of the perfect crystal, in our DFT code, 3 runs (52 atoms): 392 to 598 s each on 16 vCPUs (AMD EPYC 9755, Intel Xeon).", "r²SCAN single points of the bicrystal and the perfect crystal, in our DFT code, 3 runs (26 to 52 atoms): 1,317 to 1,923 s each on 16 vCPUs (AMD EPYC, Intel Xeon).", "search for the weakest cut, on the learned potential PET-MAD (52 atoms): 46 s on 16 vCPUs (Intel Xeon).", "r²SCAN relaxation and single point of the cleaved cell, in our DFT code, 3 runs (30 to 52 atoms): 467 to 1,397 s each on 16 vCPUs (AMD EPYC).", "PBEsol relaxation of the bulk, in our DFT code (2 atoms): 21 s on 16 vCPUs (AMD EPYC).", "PBEsol single points of the bicrystal and the perfect crystal, in our DFT code (52 atoms): 1,220 s on 16 vCPUs (AMD EPYC 9755).", "PBEsol single point of the cleaved cell, in our DFT code (52 atoms): 705 s on 16 vCPUs (Intel Xeon).", "RPBE relaxation of the bulk, in our DFT code (2 atoms): 18 s on 16 vCPUs (AMD EPYC).", "RPBE single points of the bicrystal and the perfect crystal, in our DFT code (52 atoms): 697 s on 16 vCPUs (AMD EPYC).", "RPBE single point of the cleaved cell, in our DFT code (52 atoms): 666 s on 16 vCPUs (AMD EPYC 9755).", "search for the perfect crystal's weakest flat cut, on the learned potential PET-MAD (30 atoms): 25 s on 8 vCPUs (AMD EPYC)."]}